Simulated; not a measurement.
{"formula": "SrGe2P2", "space_group": "P4_2mc", "property": "point defect", "of": {"defect": "As on P's site"}, "method": {"name": "r²SCAN supercell at one k-point, searched from several starting structures in PBEsol, corrected for its size, and set against HSE06's band edges", "program": "VASP 6.6.1, with our DFT code for the band edges and the permittivity, and pydefect 0.10.1 for the correction"}, "notes": ["Charges from +2 to −2 were calculated, in a supercell of 60 atoms whose images lie 10.7 Å apart. There, at one mean-value k-point, away from Γ, VASP relaxed 14 defect structures with PBEsol, and then, with r²SCAN, the best at each charge that the defect held. A relaxation stops, often at its first step in the second functional, once it is predicted to gain under 4 meV more in the first or 8 meV in the second, and that gain is counted. One that runs out of steps may have up to 50 meV left. The size correction (after Kumagai and Oba) uses a static permittivity of 17 to 21 by axis.", "An electron that might trap itself beside it wasn't sought. Only the nearest neighbours are listed, so longer bonds may be left out."], "structure": {"cell": {"a": 7.532, "c": 8.321}, "sites": [["Sr", "2a", 0, 0, 0], ["Sr", "2c", 0, 0.5, 0.0297], ["Ge", "4e", 0.1655, 0.5, 0.6195], ["Ge", "4e", 0.3301, 0.5, 0.3674], ["P", "8f", 0.2302, 0.2433, 0.7603]], "relaxed_in": "r²SCAN", "starting_structure": "a guess, made by putting other elements into another crystal's structure, and relaxing or resizing it with learned potentials"}, "values": {"host_band_gap_eV": 1.12, "stable_charges": [0], "transition_levels": [], "formation_energy_with_fermi_level_at_valence_band_top_eV": {"0": 0.07}, "formation_energy_with_fermi_level_in_mid_gap_eV": 0.07, "growth_for_these_energies": {"favours_the_defect": "most", "chemical_potentials_from_elements_at_0_K_eV": {"As": -0.19, "P": -0.17}, "in_equilibrium_with": ["the phases into which the crystal would decompose, in its place", "solid Sr₃Ge₂P₄ from the Materials Project", "solid Sr₃Ge₂As₄ from the Materials Project"]}}, "ground_state": {"method": "r²SCAN", "program": "our DFT code", "energy_above_hull_meV_per_atom": 21, "magnetic_order": "none"}, "notes_on_the_results": {"notes": ["Aligned by the mean electrostatic potential, HSE06's valence-band top lies 0.23 eV below r²SCAN's, and its conduction-band bottom 0.14 eV above r²SCAN's, whose gap is 0.75 eV with the supercell's settings. Unless it is said below, a deep level stays put while those edges move, so its depth changes by that edge's shift.", "The defect is neutral at every Fermi level, with no level in the gap.", "At a charge of 0, it has 2 Ge at 2.41 Å, where P had 2 Ge at 2.31 Å.", "These energies put the crystal 21 meV per atom above its competing phases of other formulas, which is within the functional's error, so it is taken as level with them, which narrows the chemical potentials' range or fixes them.", "The remaining notes are on the crystal's structure and ground state.", "At its size, the gap in r²SCAN is typically 20 to 40% too narrow, by our tests, and can be under half the real one."], "on_the_method": {"known_error": "This sort of defect wasn't checked systematically, but donors' levels deeper than 0.1 eV were 0.4 eV from measured ones on average, and anion vacancies' 0.6 eV; formation energies were 0.5 eV off for Schottky and Frenkel pairs, nearly all in halides, and a like calculation of neutral oxygen vacancies was 0.8 eV off."}}, "run_times": {"this_property": ["Our DFT code, r²SCAN single point (20 atoms, 3×3×3 k-mesh): 15 s on 4 vCPUs (AMD EPYC).", "Our DFT code, HSE06 single point with band energies (20 atoms, 32 k-points, bands at 2 k-points): 2.7 min on 16 vCPUs (AMD EPYC).", "Our DFT code, r²SCAN single point with band energies (20 atoms, 54 k-points, bands at 4 k-points): 21 s on 4 vCPUs (AMD EPYC).", "Our DFT code, r²SCAN DFPT Γ-point phonons, permittivity and Born charges with their ground state (20 atoms, 48 k-points, 6×6×6 k-mesh for the density and further k-points of its own for the field's response): 3.0 min on 16 vCPUs (Intel Xeon).", "pydefect, finite-size charge corrections, 11 runs: 2 to 3 s each on 4 vCPUs, summing to 27 s.", "Its runs, timed or not, include those on the perfect crystal, and any on an element, but not those behind its hull of competing phases."]}}